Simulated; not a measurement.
{"formula": "Ta3Nb4Rh", "space_group": "P4/mmm", "property": "electric field gradients and quadrupole couplings", "method": {"name": "r²SCAN", "program": "dft", "known_error": "In our tests on 74 crystals, 83 quadrupole couplings of various elements lay typically 10% from the measured ones, and within 25% four times in five, though small ones can be far off."}, "notes": ["Spin–orbit coupling is left out, which can move the gradients at and beside Ta. In our tests it moved some heavy elements' by next to nothing, and Bi's in Bi₂Se₃ by over half."], "caution": "Some of these results are doubtful; see the notes after them.", "structure": {"cell": {"a": 3.272, "c": 13.044}, "sites": [["Ta", "1a", 0, 0, 0], ["Ta", "2g", 0, 0, 0.2541], ["Nb", "2h", 0.5, 0.5, 0.1297], ["Nb", "2h", 0.5, 0.5, 0.3807], ["Rh", "1b", 0, 0, 0.5]], "relaxed_in": "r²SCAN", "starting_structure": "a calculated one from the Alexandria database"}, "values": {"sites": null}, "ground_state": {"method": "r²SCAN", "program": "dft", "energy_above_hull_meV_per_atom": 68, "magnetic_order": "none"}, "notes_on_the_results": {"notes": ["The gradients are for atoms at rest. Vzz is the tensor's principal value of largest size, in 10²¹ V/m², and η its asymmetry. C_Q is the size of eQVzz/h, for ⁹³Nb, which has spin 9/2 and Q = −320 mb (Stone, IAEA, INDC(NDS)-0833, 2021). A site's number counts its element's sites in the structure's order. None is given as a value, since a gradient at Nb didn't settle.", "At Nb1, Vzz = +0.43 along c and η = 0, so ⁹³Nb has C_Q = 3.32 MHz and its highest NQR line at 0.553 MHz. A coarser mesh of k-points changes it by 10%.", "The gradient at Nb2 didn't settle, since its Vzz of about −0.07 changes by 0.04 on a coarser mesh of k-points.", "By Löwdin's projections, Nb1's d orbitals hold 4.44 electrons, and dxy + dx²−y² − (dxz + dyz)/2 − dz² is +0.05, with z along the axis of Vzz. These counts move charge from anions to cations, so they compare only between sites with like neighbours, and to about 0.03 electron. A positive imbalance makes Vzz more positive, but uneven p orbitals, which aren't counted, often outweigh it.", "Vzz at other sites: Ta1 +0.55, Ta2 +10.6, Rh −10.9. Vzz at Ta1 is unsure, since it changes much with the k-points.", "At another element's site that isn't called unsure, a coarser mesh of k-points may change the gradient by up to a quarter, or by 0.04 × 10²¹ V/m² where it is small."]}, "run_times": {"this_property": ["r²SCAN single point with electric field gradients (8 atoms, 2,888 k-points): 20 s on 16 vCPUs (Intel Xeon).", "r²SCAN single point with electric field gradients (8 atoms, 1,350 k-points): 36 s on 4 vCPUs (Intel Xeon).", "r²SCAN single point (8 atoms, 676 k-points): 17 s on 4 vCPUs (Intel Xeon).", "Together these used 8.9 vCPU-minutes."]}}